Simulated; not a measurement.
{"property": "binding of a point defect to a dislocation", "host": "BP", "host_structure": "zinc-blende", "dislocation": "30° Shockley partial", "burgers_vector": "1/6⟨112⟩, 1.85 Å long", "line": "⟨110⟩", "glide_plane": "{111}", "core": "B core", "form": "glide set, with its core atoms paired along the line", "defect": "S in place of P", "series": ["Substitutes for P, and its vacancy, at the 30° Shockley partial (B core) in BP, by defect", "S in place of P at the dislocations of BP, by dislocation"], "definition": "The defect's energy in the perfect crystal less that at its best place found at the core, each over the same cell without it, so that a positive value means attraction. The defect is defined by the atoms added and removed, and may take any shape. The main value has the Fermi level at the middle of each method's own gap, and on each side the charge that HSE06 makes stable there, among those found. The cores' own bands keep their filling.", "cell": "A periodic cell of 576 atoms, 12.8 Å long along the line, has two straight dislocations of opposite sign, joined by a ribbon of intrinsic stacking fault. Each lies 15 Å from the nearest other, and the cell was strained to cancel its mean stress, except along the line. The two cores are chemically unlike, and can carry opposite charges, which shifts each one's electrostatic potential. One dislocation takes the defect.", "method": "Plane-wave PAW DFT in our DFT code, at 0 K, with no vibrations or spin–orbit coupling. Every run has a cutoff of 330 eV (the middle of its fade, and below the program's default for many elements) and Gaussian smearing of 0.01 eV. r²SCAN relaxed the structures, at its own lattice. The values in HSE06 and a dielectric-dependent r²SCAN hybrid (11.4% exact exchange, which is 1/ε∞ in r²SCAN) are single points on those. Each supercell's energy follows our DFT code's search for lower electronic states, magnetic ones included. The reference is a perfect supercell of 576 atoms with the same length along the line. Forces are under 0.02 eV/Å, at the k-point (¼, ¼, ¼). Charged cells have Kumagai and Oba's correction, with r²SCAN's static permittivity (a mean of 8.8), and the two cells are aligned by the potential at the atoms farthest from the cores. A charge counts only where our own test finds its carriers bound to the defect, and not spread through the cell or along a core. A carrier that only a hybrid's own relaxation would trap is missed.", "search": "At the core the learned potential PET-MAD made 68 relaxations, from unlike sites and from random leaps. At each charge of the main search another learned potential relaxed 48 starts. DFT relaxed 16 structures: the lowest of those and some sites picked for their strain or bonding, and at other charges its own lowest and some with a bond opened. The perfect crystal was searched likewise, with 3 in DFT.", "known_errors": "This kind of calculation missed its small check against measurements. In Si, r²SCAN binds neutral O 44% and neutral B 90% more strongly than measured, and neutral Au 53% more weakly, though measurements average over sites. A weaker check of sites, mostly against images of nitride alloys, passed with 9 of 10: in eight cases in GaN, AlN and diamond (four from one experiment) r²SCAN puts the solute on the observed side of the core, as its size alone would, and in GaN it picks the dislocation that gathers more Al, but not the one that gathers more Mg. Binding energies in other hosts, and the charge levels, are unchecked. In 15 repeats, a cell with 1.8 times the atoms changed r²SCAN's binding by 0.025 eV (3%) on average, and by up to 0.08 eV (20%) for a charged dopant in GaAs. In 5, a longer line changed it by 0.016 eV (1%) on average. In 29 random cases, two searches from different seeds, one twice as wide and neither with exchanges of atoms, gave main values within 0.05 eV in 25. For a vacancy and an interstitial in SiC they differed by 0.6 and 0.7 eV (19 and 66%). In 6 cases the energy at some charge differed by over 0.1 eV, so the other charges and the levels are less sure. On 67 bindings in 14 semiconductors, r²SCAN in VASP differed by 0.024 eV (2%) on average, and at most by 0.18 eV (43%), for Cu in InP. That leaves out five in which VASP ended in another spin state, and those in which it gave no value. In 58 tests of r²SCAN, PBEsol and RPBE on small cells, these settings gave forces within 0.5% of those at 600 eV with the default cores.", "doubts": ["A charged defect's binding here includes the electrostatic potential of a charged line, which depends on the distance to the other core, and in a real crystal on its screening."], "charge": {"at_the_core": 1, "in_the_perfect_crystal": 1}, "binding_energy_eV": {"r²SCAN": 0.56, "HSE06": 0.57, "dielectric-dependent r²SCAN hybrid": 0.57}, "agreement": "All find attraction. They span 0.01 eV, or 2% of their mean size.", "by_charge": {"+1": {"r²SCAN at the core": "4 B at 1.90–2.04 Å, 0.0 μB", "r²SCAN in the perfect crystal": "4 B at 1.99 Å, 0.0 μB", "binding_eV": {"r²SCAN": 0.56, "HSE06": 0.57}}, "0": {"r²SCAN at the core": "changes the other dislocation's bonds, probably by passing carriers to it", "r²SCAN in the perfect crystal": "leaves electrons in a band"}, "−1": {"r²SCAN at the core": "leaves electrons in a band", "r²SCAN in the perfect crystal": "leaves electrons in a band"}}, "charge_levels": {"about": "Transitions between the charges that count, in eV above the perfect crystal's valence edge, so with no shallow, hydrogen-like ones. HSE06 has only the charges that r²SCAN makes stable, or nearly so, in or near its gap, at the core or in the crystal. The core's are given only within the window in which the clean core stays neutral, as judged by the clean array's bands and by opening a bond to trap two carriers.", "r²SCAN": {"crystal's_gap": 1.42, "in_the_perfect_crystal": "none found", "window": [0.15, 1.15], "at_the_core": "none found", "binding_eV_with_the_Fermi_level_at_the_window's_ends": [0.56, 0.56]}, "HSE06": {"crystal's_gap": 1.96, "in_the_perfect_crystal": "none found", "window": [0.16, 1.69], "at_the_core": "none found", "binding_eV_with_the_Fermi_level_at_the_window's_ends": [0.57, 0.57]}}, "by_place": {"about": "r²SCAN's binding at each unlike place that it relaxed, with the charge +1 there and in the perfect crystal.", "columns": ["x from the core's middle (Å)", "y", "the clean site's volume (% over the crystal's)", "nearest atoms", "binding (eV)"], "rows": [[1.8, -0.2, 0.6, "4 B at 1.90–2.04 Å", 0.56], [-1.6, -0.2, -0.5, "4 B at 1.90–2.03 Å", 0.54], [0.1, 2.5, -0.1, "4 B at 1.92–2.06 Å", 0.54], [1.7, -0.2, 11.2, "4 B at 2.02–2.10 Å", 0.47], [-0.8, 5.1, -3.7, "4 B at 1.91–1.99 Å", 0.31], [-0.4, -2.8, 5.3, "4 B at 1.92–2.21 Å", 0.24], [6.6, 7.6, 0.0, "4 B at 1.98–2.00 Å", 0.02, "between the dislocations"]]}, "structures_in_r²SCAN": {"about": "Of the main states. Atoms are given in Å from the guest, with z along the line, and at the core y normal to {111}. The crystal's nearest neighbours are 1.96 Å apart. A Löwdin charge depends on its basis, and suits only a comparison of the two places.", "clean_core": {"period_ang": 6.42, "in_6.42_ang_of_line": {"rings_of_3_4_5_or_7_atoms": {"5": 3}, "atoms_without_their_four_usual_neighbours": {"B bonded to 1 B and 3 P": 2}}, "shortest_and_longest_bonds_ang": {"B–P": [1.9, 2.07], "B–B": [1.89, 1.89]}, "least_and_greatest_bond_angle_deg": [88, 128]}, "at_the_core": {"ang_from_the_core's_middle": 1.8, "side": "level with its middle", "clean_site's_Voronoi_volume_percent_over_the_crystal's": 0.6, "clean_site's_neighbours": {"B": 4}, "electron's_potential_energy_at_the_clean_site_over_the_far_atoms'_eV": 0.51, "nearest_atoms": "4 B at 1.90–2.04 Å", "ang_off_its_site": 0.01, "host_atoms_that_moved_over_0.3_bonds": 0, "Lowdin_charge_e": 0.67, "moment_added_to_the_cell_muB": 0.0, "charge_correction_eV": 0.1, "atoms": ["S 0.00 0.00 0.00", "B -1.68 0.82 -0.33", "B 0.98 0.63 -1.57", "B 0.86 0.67 1.72", "B -0.25 -2.01 -0.27", "B -1.71 0.82 -2.20", "P 0.67 -2.65 1.36", "P -0.12 0.00 -3.11", "P 2.69 -0.04 1.60", "P 1.04 2.63 -1.41", "P -1.68 2.68 0.30", "P 2.77 -0.05 -1.62", "P -0.13 0.00 3.32", "P 0.68 -2.66 -1.88", "B 0.14 3.32 0.22", "P -3.29 0.01 0.58", "P 0.99 2.65 1.81", "P -2.19 -2.58 -0.58"]}, "in_the_perfect_crystal": {"nearest_atoms": "4 B at 1.99 Å", "ang_off_its_site": 0.0, "host_atoms_that_moved_over_0.3_bonds": 0, "Lowdin_charge_e": 0.66, "moment_added_to_the_cell_muB": 0.0, "charge_correction_eV": 0.11, "atoms": ["S 0.00 0.00 0.00", "B -0.94 0.66 -1.62", "B 0.00 -1.99 0.00", "B -0.94 0.66 1.62", "B 1.88 0.66 0.00", "P -0.92 2.63 -1.60", "P -2.79 -0.01 -1.60", "P -0.92 2.63 1.60", "P -2.79 -0.01 1.60", "P 0.93 -2.62 -1.61", "P 0.93 -2.62 1.61", "P 0.01 -0.01 -3.21", "P 2.78 -0.01 1.61", "P 1.85 2.63 0.00", "P 0.01 -0.01 3.21", "P 2.78 -0.01 -1.61", "P -1.86 -2.62 0.00"]}}, "run_times": ["r²SCAN relaxation of the host alone in the dipole's cell, with a search for lower electronic states, in our DFT code (576 atoms): 23 s on one H100.", "a search of a defect's sites and shapes, with the learned potential PET-MAD, 2 runs (576 atoms): 238 to 315 s each on 16 vCPUs (AMD EPYC 9755).", "r²SCAN relaxation of the defect in the dipole's cell, with a search for lower electronic states, in our DFT code, 16 runs (576 atoms): 19 to 149 s each on one H100.", "relaxations with a learned potential, and not DFT, 6 runs (576 atoms): 3 to 6 s each on one shared H100.", "HSE06 single point of the defect in the dipole's cell, with a search for lower electronic states, in our DFT code, 2 runs (576 atoms): 36 to 40 s each on one H100.", "HSE06 single point of the host alone in the dipole's cell, with a search for lower electronic states, in our DFT code (576 atoms): 33 s on one H100.", "r²SCAN relaxation of carriers that the clean core traps, in the dipole's cell, with a search for lower electronic states, in our DFT code, 2 runs (576 atoms): 23 to 29 s each on one H100.", "dielectric-dependent r²SCAN hybrid single point of the defect in the dipole's cell, with a search for lower electronic states, in our DFT code (576 atoms): 40 s on one H100.", "dielectric-dependent r²SCAN hybrid single point of the host alone in the dipole's cell, with a search for lower electronic states, in our DFT code (576 atoms): 44 s on one H100.", "r²SCAN relaxation of the host alone in the perfect supercell, with a search for lower electronic states, in our DFT code (576 atoms): 20 s on one H100.", "r²SCAN relaxation of the defect in the perfect supercell, with a search for lower electronic states, in our DFT code, 3 runs (576 atoms): 20 to 33 s each on one H100.", "HSE06 single point of the defect in the perfect supercell, with a search for lower electronic states, in our DFT code (576 atoms): 32 s on one H100.", "HSE06 single point of the host alone in the perfect supercell, with a search for lower electronic states, in our DFT code (576 atoms): 32 s on one H100.", "dielectric-dependent r²SCAN hybrid single point of the defect in the perfect supercell, with a search for lower electronic states, in our DFT code (576 atoms): 45 s on one H100.", "dielectric-dependent r²SCAN hybrid single point of the host alone in the perfect supercell, with a search for lower electronic states, in our DFT code (576 atoms): 41 s on one H100."]}